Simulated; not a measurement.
{"formula": "Ca3TiNb3N8", "space_group": "R-3m", "property": "relaxed structure and formation energy", "method": {"name": "r²SCAN", "program": "dft", "known_error": "On compounds other than oxides and halides in our tests, it missed measured formation enthalpies by 0.06 eV per atom and volumes by 1.6% on average. Its competing phases and elements may have used any of our builds. Put on one zero, their energies agreed within 0.13 meV per atom in nine of ten, but about one magnetic run in fifty ended in another state."}, "notes": ["A learned potential took the relaxation's first steps, and DFT finished it. No distortion of lower symmetry was looked for, except any that an order of spins or orbitals brings, so the crystal may be unstable against one.", "The hull is built from a list of measured and predicted phases of these elements, in the same method. Most of those were relaxed by a learned potential and then loosely by DFT, which in a few left the potential's cell as it was.", "In our tests the cohesive energies of 22 transition metals missed by 0.4 eV per atom on average, and a compound carries its elements' errors in proportion.", "The states at the Fermi level are averaged over about 0.1 eV.", "A label such as N1 counts that element's sites, in the structure's order.", "The formation energy is relative to fcc Ca, ω-Ti (lower in r²SCAN than its usual form), bcc Nb and N₂ molecules.", "Our list of phases has no other structure of this formula, so none was compared."], "values": {"formation_energy_eV_per_atom": -1.37, "energy_above_hull_meV_per_atom": 41, "cohesive_energy_eV_per_atom": 5.94, "band_gap_eV": 0.0, "states_at_fermi_level_per_eV_per_atom": 0.17, "unenhanced_sommerfeld_coefficient_mJ_per_K2_per_mol_of_atoms": 0.39, "density_g_per_cm3": 4.95, "volume_Å3_per_atom": 12.51, "magnetic_order": "none", "dimensions_of_bonding": 3, "is_polar": false, "nearest_neighbours_Å": {"Ti–N": 2.09, "Nb–N": 2.12, "Ca–N": 2.4}, "neighbours": {"Ca": "6 N (2 at 2.40 and 4 at 2.46 Å) [CaN₆ octahedron, angles 78 to 102°]", "Ti": "6 N at 2.09 Å and 6 Nb at 3.12 Å [TiN₆ octahedron, angles 85 to 95°]", "Nb": "6 N (4 at 2.12 and 2 at 2.16 Å), 4 Nb at 3.12 Å and 2 Ti at 3.12 Å [NbN₆ octahedron, angles 84 to 96°]", "N1": "3 Nb at 2.16 Å and 3 Ca at 2.40 Å", "N2": "1 Ti at 2.09 Å, 2 Nb at 2.12 Å and 2 Ca at 2.46 Å"}, "shortest_distances_of_other_pairs_Å": {"Ca–Ca": 3.12, "Ca–Ti": 3.32, "Ca–Nb": 3.32}, "lowest_mixture_of_other_formulas": [{"formula": "Ca2NbN3", "space_group": "Cmc2_1", "share_of_atoms": 0.436, "formation_energy_eV_per_atom": -1.413, "structure_is_from": "our own calculations"}, {"formula": "CaNb2N4", "space_group": "Cmcm", "share_of_atoms": 0.382, "formation_energy_eV_per_atom": -1.25, "structure_is_by_analogy": true}, {"formula": "Ti8N9", "space_group": "P-1", "share_of_atoms": 0.137, "formation_energy_eV_per_atom": -1.872, "structure_is_from": "our own calculations"}, {"formula": "TiNb9N12", "space_group": "P312", "share_of_atoms": 0.044, "formation_energy_eV_per_atom": -1.362, "structure_is_from": "our own calculations"}], "energy_above_that_mixture_meV_per_atom": 41}, "structure": {"cell": {"a": 6.23, "c": 16.746}, "sites": [["Ca", "9d", 0.5, 0, 0.5], ["Ti", "3a", 0, 0, 0], ["Nb", "9e", 0.5, 0, 0], ["N", "6c", 0, 0, 0.2615], ["N", "18h", 0.1649, 0.8351, 0.0659]], "relaxed_in": "r²SCAN", "before_relaxation": {"source": "a calculated one from the Alexandria database", "space_group": "R-3m", "cell": {"a": 6.271, "c": 16.875}, "sites": [["Ca", "9d", 0.5, 0, 0.5], ["Ti", "3a", 0, 0, 0], ["Nb", "9e", 0.5, 0, 0], ["N", "6c", 0, 0, 0.2606], ["N", "18h", 0.1644, 0.8356, 0.0665]]}}, "notes_on_the_results": {"notes": ["Through its 6 N, Ca shares edges with 4 Ca, 2 Ti and 4 Nb, and corners with 6 Nb. Through its 6 N, Ti shares edges with 6 Ca and 6 Nb. Through its 6 N, Nb shares edges with 4 Ca, 2 Ti and 4 Nb, and corners with 6 Ca.", "No lower state came from starting with parallel spins."]}, "run_times": {"relaxation_and_ground_state": ["The learned potential PET-MAD, first guess at the structure, which DFT may not use (15 atoms): 11 s on 4 vCPUs (Intel Xeon).", "r²SCAN single point, 5 runs (15 atoms): from 9 s (6×6×6 k-mesh, light settings) to 19 s (6×6×6 k-mesh, spin-polarised, light settings) on 4 vCPUs (AMD EPYC), summing to 74 s.", "r²SCAN relaxation (15 atoms, 6×6×6 k-mesh, 4 steps): 10 s on 16 vCPUs (AMD EPYC).", "r²SCAN single point with band energies (15 atoms, 320 k-points, bands at 162 k-points): 14 s on 16 vCPUs (AMD EPYC).", "Together these used 12 vCPU-minutes."]}}